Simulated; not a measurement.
{"formula": "ScF3", "space_group": "Pm-3m", "property": "point defect", "of": {"defect": "F vacancy"}, "method": {"name": "HSE06 supercell at one k-point, with the atoms held where r²SCAN left them after a search in PBEsol, and corrected for its size", "program": "VASP 6.6.1, with our DFT code for the band gap and the permittivities, and pydefect 0.10.1 for the correction", "known_error": "Seven anion vacancies' levels were 0.5 eV from measured ones on average."}, "notes": ["Charges from +1 to −1 were calculated, in a supercell of 48 atoms whose images lie 9.9 Å apart. There, at one mean-value k-point, away from Γ, VASP relaxed eight defect structures with PBEsol, and then, with r²SCAN, the best at each charge that the defect held. A relaxation stops, often at its first step in the second functional, once it is predicted to gain under 4 meV more in the first or 8 meV in the second, and that gain is counted. One that runs out of steps may have up to 50 meV left. The size correction (after Kumagai and Oba) uses a static permittivity of 7.4.", "The remaining notes are on the crystal's structure and ground state.", "The gap of a halide in r²SCAN is typically 25 to 35% too narrow, by our tests."], "caution": "Some of these results are doubtful; see the notes after them.", "structure": {"cell": {"a": 4.03}, "sites": [["Sc", "1a", 0, 0, 0], ["F", "3d", 0.5, 0, 0]], "relaxed_in": "r²SCAN", "starting_structure": "a calculated one from the Materials Project"}, "values": {"host_band_gap_eV": 8.8, "stable_charges": [1, 0, -1], "transition_levels": [{"charges": "+1/0", "above_valence_band_eV": 7.23, "below_conduction_band_eV": 1.57}, {"charges": "0/-1", "above_valence_band_eV": 8.32, "below_conduction_band_eV": 0.48}]}, "ground_state": {"method": "r²SCAN", "program": "our DFT code", "energy_above_hull_meV_per_atom": 0, "magnetic_order": "none"}, "notes_on_the_results": {"notes": ["VASP then ran HSE06 on three of the defect's structures and on the perfect cell, with the atoms held. Those are the states that were stable in r²SCAN or might become so, and the hybrid hasn't tested any other charge. The valence-band top is the perfect cell's highest level, moved by r²SCAN's step from its k-point to the true top, and the gap of 8.8 eV is HSE06's by our DFT code.", "As the Fermi level rises through the gap, the defect's charge goes from +1 to 0, then −1. (+1/0) lies 7.23 eV above the valence-band top and 1.57 eV below the conduction-band bottom. (0/−1) lies 8.32 eV above the valence-band top and 0.48 eV below the conduction-band bottom.", "Counting from the valence-band top, the study from r²SCAN's energies, in the same gap, has (+1/0) at 6.99 eV; (0/−1) at 8.22 eV.", "At a charge of +1, its 2 nearest Sc (at first 2.02 Å away) move about 0.15 Å outwards. At a charge of 0, with one unpaired electron and 91% of the atoms' spin on two Sc, its 2 nearest Sc (at first 2.02 Å away) move about 0.1 Å inwards. At a charge of −1, its 2 nearest Sc (at first 2.02 Å away) move about 0.3 Å inwards.", "In the study in r²SCAN, the last electron at a charge of −1 is bound hardly more deeply, if at all, than one that traps itself in the perfect crystal, which gains 0.89 eV with its self-interaction avoided. So it may belong or pass to the host, and that charge may not be stable. HSE06 often makes so wide a gap too narrow, by a few tenths of an eV or, in the widest, by over 2 eV, so levels may lie further from one edge or both than is given, and one just inside the true gap may be missed.", "The remaining notes are on the crystal's structure and ground state.", "The crystal's relaxation began in space group R32 with 4 atoms in the primitive cell, and ended within 0.03 Å of the higher symmetry of space group Pm-3m."]}, "run_times": {"this_property": ["Our DFT code, r²SCAN single point (4 atoms, 128 k-points): 5 s on 4 vCPUs (AMD EPYC).", "Our DFT code, HSE06 single point with band energies (4 atoms, 5×5×5 k-mesh, bands at 1 k-point): 17 s on 16 vCPUs (AMD EPYC).", "Our DFT code, r²SCAN single point with band energies (4 atoms, 7×7×7 k-mesh, bands at 4 k-points): 3 s on 4 vCPUs (AMD EPYC).", "Our DFT code, r²SCAN DFPT Γ-point phonons, permittivity and Born charges with their ground state (4 atoms, 128 k-points, further k-points of its own for the field's response): 9 s on 4 vCPUs (AMD EPYC).", "pydefect, finite-size charge corrections, 9 runs: 2 s each on 4 vCPUs, summing to 18 s.", "Its runs, timed or not, include those on the perfect crystal, and the semilocal search for the defect's structures."]}}